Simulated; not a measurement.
{"material": "amorphous SiO₂/largely crystalline HfO₂ with an oxide layer of 50% Ag and 50% Y, at 10.9×10¹⁴ cations/cm²", "family": "thinner and thicker dipole layers between amorphous silica and largely crystalline hafnia", "design": {"dopant": "Ag", "codopant": "Y", "share": 50, "cations": 12}, "added_cations_1e14_per_cm2": {"Ag": 5.44, "Y": 5.44}, "method": "Learned potentials made this structure. NEP89 quenched the two films, and PET-MAD relaxed them, and then, with every mass set to 25 u, melted the middle of the stack at 5000 K, held it at 3200 K for 4.5 ps, cooled it to 1400 K in 9 ps and then to 100 K, and relaxed it. r²SCAN at 500 eV (PAW, Γ point, dipole correction) then relaxed it for up to 12 steps, towards 0.12 eV/Å. Atoms tagged 0 stayed where the potentials put them, and those tagged 2 moved as one body. The undoped stacks' and crystalline oxides' values were calculated beforehand in the DFT code, with the same PAW files. A threshold shift is the vacuum step of a blank, which is the same stack with a layer of HfO₂, less this stack's. The blank's layer has as many cations as this one. What HSE06 adds to the blank is taken from a blank with eight. No cell was tested for whether bonds still join the silica to the hafnia.", "check_against_measurements": "At this dose the method failed its check. With La, Al and Y, mean shifts from the blank were 0.37 V off, where predicting no shift gives 0.29, though the three came out in the measured order. From the stack with no layer, which wasn't the check's zero, they were 0.20 V off. The measured values were interpolated or scaled from other doses, and the other elements and quantities are unchecked at this one. No measured shift was compared for Ag. Measured with Y alone, in other stacks: −0.14 V for 0.1 nm of its oxide, and −0.22 V for 0.7 nm (Zheng et al., IEEE Transactions on Electron Devices, 2022).", "limits": "There is no silicon channel, gate metal or fixed charge, and the layer was put at the interface by hand. The potentials have no explicit long-range electrostatics. PET-MAD's energies favour large dipoles more than r²SCAN's do, so it probably exaggerates differences between layers. The slab's free faces can set its gap. The melt's height is fixed by an assumed volume for each oxide, which the added thickness mostly repeats.", "note": "This is one small glass. Its step scatters from glass to glass by 0.6 to 1.2 V, depending on the layer, so only the mean of many is a prediction. A state's shares are as the DFT code divides it among the atoms, and another division would give other shares.", "zero_of_the_shifts": "The blank only adds HfO₂ to HfO₂, which should shift nothing, yet its vacuum step lies 0.41 ± 0.05 V from that of the stack with no layer, for an unknown cause. So the zero of these shifts is unsure by about that much, and those from the blank were mostly more negative than the measured ones.", "threshold_shift_of_all_cells_V": {"mean": -1.019, "standard_error": 0.088, "cells": 117, "mean_from_the_stack_with_no_layer": -0.579}, "r2SCAN": {"vacuum_step_hafnia_less_silica_eV": -0.75, "slab_gap_eV": 2.503, "highest_filled_state_shares": {"Si": 0.0, "O": 0.5, "Hf": 0.02, "Ag": 0.47, "Y": 0.01}, "lowest_empty_state_shares": {"Si": 0.03, "O": 0.44, "Hf": 0.03, "Ag": 0.48, "Y": 0.03}, "threshold_shift_V": -0.766, "largest_force_left_eV_per_angstrom": 0.887, "dopants": {"Ag": {"effective_coordination_number": 2.72, "oxygen_bond_angstrom": 2.246, "share_of_its_oxygens_on_Si": 0.53, "share_of_its_oxygens_on_Hf": 0.53}, "Y": {"effective_coordination_number": 5.57, "oxygen_bond_angstrom": 2.247, "share_of_its_oxygens_on_Si": 0.33, "share_of_its_oxygens_on_Hf": 0.76}}, "Si_O_Si_bridges": 41, "oxygens_on_one_Si": 14, "O_O_bonds": 0}, "structure_from_the_learned_potentials": {"cell_angstrom": [10.5, 10.5, 30.0], "elements": "Si Si O O O Si O Si Si O O Si O O Si O O O O O O Si O O Si Si Si Si O O O Si O O O O Si O Si O O O O O Si O O O Si O O Si O Si O O Si O O O Si O Si O O O O O Si O Si O Hf O Hf O O O O O O O O O Hf Hf Hf Hf O O O O O O O Hf Hf Hf O O O O O Hf Hf O O O O Hf O Hf O O O Hf O Hf Hf O Hf O O Hf O O O O Hf Hf Hf O Hf O O O O O Hf O Hf O O O Ag O Ag O Y Y O Y O O O Ag O Y O Ag O Y Y Ag O O Ag O", "tags": "110100111011100001001011010000100110001000000011011111000101111100111011111111111121212121222112112221222221222212122122121212212121112121111222111111111111111111111111", "positions_angstrom": [[9.321, 8.969, 13.025], [5.266, 7.905, 9.99], [6.332, 1.3, 5.174], [3.199, 5.643, 14.545], [5.314, 8.679, 8.381], [4.929, 1.329, 6.028], [4.159, 1.326, 12.36], [7.753, 5.521, 9.703], [1.866, 9.376, 13.049], [9.841, 3.925, 6.901], [7.27, 4.951, 11.073], [1.331, 1.384, 14.865], [0.68, 3.721, 11.513], [1.359, 10.039, 5.42], [8.41, 9.022, 7.368], [3.289, 8.158, 5.601], [5.456, 6.79, 6.397], [8.912, 6.702, 9.916], [3.045, 9.826, 7.613], [9.927, 9.384, 6.939], [4.471, 6.423, 9.963], [8.284, 3.799, 7.362], [2.547, 2.159, 10.489], [2.361, 0.201, 20.966], [10.483, 0.13, 6.066], [9.246, 0.162, 15.707], [7.74, 1.018, 5.948], [6.879, 6.454, 7.092], [4.402, 2.863, 6.108], [0.426, 1.409, 6.936], [0.425, 8.639, 12.986], [3.821, 6.833, 6.38], [3.861, 0.31, 5.337], [5.154, 1.82, 14.895], [5.864, 5.867, 13.157], [8.003, 7.577, 6.763], [0.567, 2.962, 7.327], [3.082, 6.84, 7.858], [1.538, 3.403, 10.193], [7.867, 2.301, 6.935], [8.279, 9.181, 8.96], [9.19, 0.723, 5.194], [6.716, 6.516, 8.711], [3.444, 5.372, 5.753], [4.472, 10.071, 8.387], [1.948, 3.514, 6.753], [6.409, 2.537, 12.748], [4.144, 0.201, 9.847], [2.856, 9.693, 5.983], [8.995, 9.125, 11.419], [9.745, 1.477, 11.887], [3.362, 5.718, 9.028], [6.782, 7.936, 10.719], [10.269, 2.812, 12.534], [8.104, 3.951, 8.954], [0.556, 2.949, 8.945], [3.469, 4.04, 6.703], [1.897, 0.019, 14.224], [7.447, 10.14, 6.73], [10.453, 5.475, 16.02], [5.493, 1.321, 13.344], [6.048, 10.314, 13.411], [3.27, 7.233, 14.887], [9.219, 10.12, 14.178], [3.98, 4.497, 8.208], [5.157, 0.792, 7.561], [2.248, 4.913, 9.929], [0.124, 1.048, 15.9], [3.289, 0.81, 11.096], [7.414, 4.981, 6.667], [8.333, 8.225, 10.265], [8.214, 7.859, 13.461], [7.797, 6.628, 20.649], [2.254, 7.934, 21.143], [7.322, 1.252, 20.654], [5.463, 3.403, 16.957], [4.014, 7.871, 19.094], [4.285, 5.135, 19.609], [7.458, 4.429, 15.042], [0.563, 5.222, 18.996], [6.879, 1.857, 18.747], [0.748, 2.735, 19.242], [2.345, 9.569, 24.818], [9.439, 7.962, 21.014], [2.343, 2.885, 23.292], [2.43, 4.023, 19.481], [5.842, 8.134, 23.298], [7.145, 4.343, 13.016], [4.093, 6.731, 22.812], [5.803, 2.656, 21.129], [9.344, 9.565, 24.822], [7.592, 9.253, 23.005], [2.342, 1.509, 24.765], [2.236, 5.441, 20.923], [7.527, 4.884, 19.734], [4.095, 0.22, 24.389], [1.245, 6.194, 17.242], [9.468, 3.921, 19.458], [2.343, 6.76, 24.767], [0.593, 9.252, 23.002], [0.596, 6.732, 22.811], [7.772, 7.656, 18.906], [0.593, 4.003, 22.999], [5.843, 2.886, 23.292], [7.594, 0.218, 24.391], [2.341, 4.318, 24.819], [7.591, 6.733, 22.811], [6.035, 10.241, 17.124], [4.092, 1.482, 22.808], [7.594, 5.469, 24.391], [0.596, 1.481, 22.806], [9.343, 2.885, 23.292], [9.522, 5.385, 21.008], [5.844, 4.314, 24.821], [5.704, 0.046, 20.869], [4.093, 5.469, 24.393], [7.594, 1.481, 22.808], [9.337, 9.009, 18.836], [0.594, 5.468, 24.39], [9.344, 6.756, 24.765], [0.727, 1.366, 20.69], [4.093, 4.003, 23.004], [8.86, 3.592, 17.678], [9.343, 8.135, 23.296], [5.908, 7.506, 21.055], [4.096, 9.255, 23.001], [9.343, 1.505, 24.761], [2.441, 2.153, 15.721], [2.344, 8.136, 23.295], [4.061, 1.274, 20.661], [0.594, 0.22, 24.388], [8.019, 10.147, 19.735], [3.972, 6.718, 20.688], [4.543, 8.517, 11.271], [5.843, 9.563, 24.826], [0.27, 10.351, 19.437], [9.344, 4.316, 24.819], [2.587, 4.722, 17.413], [6.424, 1.591, 16.727], [9.233, 2.351, 20.927], [0.579, 6.591, 20.664], [5.844, 1.503, 24.759], [7.594, 4.003, 23.002], [5.84, 6.754, 24.767], [3.199, 1.096, 17.364], [8.169, 1.402, 15.781], [6.24, 6.077, 15.652], [2.316, 7.544, 16.167], [3.805, 3.837, 15.694], [9.334, 3.572, 15.628], [2.364, 2.712, 21.2], [5.817, 3.785, 19.064], [4.832, 7.694, 15.105], [9.172, 3.82, 13.202], [3.837, 2.604, 19.126], [3.794, 5.689, 12.243], [3.982, 0.017, 18.952], [5.903, 8.158, 13.015], [0.614, 7.698, 18.717], [4.444, 9.918, 15.554], [2.254, 10.17, 11.682], [2.281, 9.233, 19.347], [5.857, 9.177, 19.082], [8.4, 2.196, 10.417], [9.183, 9.568, 16.887], [0.728, 2.513, 13.869], [9.146, 6.728, 14.967], [2.882, 8.198, 13.57]]}, "structure_after_r2SCAN": {"cell_angstrom": [10.5, 10.5, 30.0], "elements": "Si Si O O O Si O Si Si O O Si O O Si O O O O O O Si O O Si Si Si Si O O O Si O O O O Si O Si O O O O O Si O O O Si O O Si O Si O O Si O O O Si O Si O O O O O Si O Si O Hf O Hf O O O O O O O O O Hf Hf Hf Hf O O O O O O O Hf Hf Hf O O O O O Hf Hf O O O O Hf O Hf O O O Hf O Hf Hf O Hf O O Hf O O O O Hf Hf Hf O Hf O O O O O Hf O Hf O O O Ag O Ag O Y Y O Y O O O Ag O Y O Ag O Y Y Ag O O Ag O", "tags": "110100111011100001001011010000100110001000000011011111000101111100111011111111111121212121222112112221222221222212122122121212212121112121111222111111111111111111111111", "positions_angstrom": [[9.213, 9.112, 12.926], [5.236, 7.911, 9.975], [6.332, 1.3, 5.174], [3.007, 5.905, 14.396], [5.314, 8.679, 8.381], [4.929, 1.329, 6.028], [3.946, 1.363, 12.343], [7.682, 5.472, 9.688], [1.724, 9.519, 12.9], [9.841, 3.925, 6.901], [6.919, 4.968, 10.96], [1.055, 1.508, 14.645], [0.641, 3.782, 11.494], [1.359, 10.039, 5.42], [8.41, 9.022, 7.368], [3.289, 8.158, 5.601], [5.456, 6.79, 6.397], [8.83, 6.655, 10.017], [3.045, 9.826, 7.613], [9.927, 9.384, 6.939], [4.463, 6.422, 9.955], [8.284, 3.799, 7.362], [2.523, 2.232, 10.426], [1.819, 0.572, 20.652], [10.483, 0.13, 6.066], [9.051, 0.351, 15.503], [7.74, 1.018, 5.948], [6.879, 6.454, 7.092], [4.402, 2.863, 6.108], [0.426, 1.409, 6.936], [0.304, 8.729, 12.947], [3.821, 6.833, 6.38], [3.861, 0.31, 5.337], [4.934, 2.219, 14.79], [5.812, 6.052, 13.22], [8.003, 7.577, 6.763], [0.567, 2.962, 7.327], [3.082, 6.84, 7.858], [1.496, 3.454, 10.173], [7.867, 2.301, 6.935], [8.279, 9.181, 8.96], [9.19, 0.723, 5.194], [6.716, 6.516, 8.711], [3.444, 5.372, 5.753], [4.472, 10.071, 8.387], [1.948, 3.514, 6.753], [6.148, 2.626, 12.559], [4.14, 0.264, 9.823], [2.856, 9.693, 5.983], [8.97, 9.19, 11.318], [9.453, 1.792, 11.479], [3.353, 5.72, 9.02], [6.726, 8.001, 10.713], [9.987, 2.992, 12.295], [8.104, 3.951, 8.954], [0.556, 2.949, 8.945], [3.469, 4.04, 6.703], [1.712, 0.245, 13.952], [7.447, 10.14, 6.73], [10.134, 5.727, 15.738], [5.244, 1.518, 13.347], [5.861, 10.529, 13.469], [3.073, 7.486, 14.784], [9.084, 10.347, 13.954], [3.98, 4.497, 8.208], [5.157, 0.792, 7.561], [2.2, 4.96, 9.891], [0.039, 0.985, 15.781], [3.195, 0.86, 11.015], [7.414, 4.981, 6.667], [8.28, 8.21, 10.253], [8.025, 8.096, 13.359], [7.235, 7.03, 20.338], [1.682, 8.309, 20.836], [6.846, 1.652, 20.408], [5.208, 4.052, 16.796], [3.496, 8.28, 18.799], [3.678, 5.56, 19.327], [7.185, 4.162, 14.897], [-0.03, 5.543, 18.682], [6.772, 2.61, 18.67], [0.163, 3.08, 18.944], [1.784, 9.937, 24.526], [8.881, 8.325, 20.696], [1.782, 3.253, 23.0], [1.858, 4.36, 19.198], [5.282, 8.502, 23.006], [6.904, 4.426, 12.916], [3.532, 7.098, 22.52], [5.25, 3.031, 20.883], [8.784, 9.933, 24.531], [7.032, 9.62, 22.713], [1.782, 1.877, 24.473], [1.654, 5.799, 20.627], [6.995, 5.383, 19.265], [3.534, 0.587, 24.098], [0.821, 6.539, 17.004], [8.828, 4.236, 19.104], [1.783, 7.127, 24.476], [0.032, 9.62, 22.71], [0.035, 7.099, 22.519], [7.196, 8.078, 18.61], [0.032, 4.37, 22.708], [5.282, 3.254, 23.001], [7.034, 0.586, 24.099], [1.78, 4.685, 24.527], [7.031, 7.1, 22.52], [5.822, 11.182, 17.097], [3.531, 1.849, 22.517], [7.033, 5.837, 24.099], [0.035, 1.848, 22.515], [8.783, 3.252, 23.0], [8.932, 5.723, 20.681], [5.284, 4.681, 24.53], [5.195, 0.465, 20.548], [3.532, 5.837, 24.101], [7.034, 1.848, 22.516], [8.813, 9.352, 18.605], [0.033, 5.836, 24.098], [8.783, 7.124, 24.473], [0.175, 1.736, 20.407], [3.533, 4.371, 22.712], [8.399, 3.855, 17.233], [8.783, 8.502, 23.004], [5.353, 7.888, 20.78], [3.536, 9.623, 22.709], [8.783, 1.872, 24.469], [2.102, 2.47, 15.356], [1.784, 8.503, 23.003], [3.514, 1.636, 20.364], [0.034, 0.587, 24.096], [7.504, 10.565, 19.437], [3.405, 7.146, 20.392], [4.459, 8.555, 11.209], [5.282, 9.931, 24.535], [-0.288, 10.705, 19.192], [8.783, 4.683, 24.528], [2.086, 5.014, 17.15], [6.518, 2.456, 16.561], [8.728, 2.76, 20.722], [0.016, 6.913, 20.369], [5.284, 1.871, 24.468], [7.033, 4.371, 22.71], [5.28, 7.122, 24.476], [3.017, 1.372, 16.927], [8.128, 1.66, 15.554], [6.057, 6.09, 15.705], [2.011, 7.802, 15.968], [3.48, 4.111, 15.544], [9.215, 3.751, 15.276], [1.809, 3.076, 20.901], [5.231, 4.206, 18.969], [4.636, 7.889, 15.069], [8.957, 4.102, 12.94], [3.317, 2.981, 18.832], [3.706, 5.869, 12.202], [3.479, 0.381, 18.675], [5.755, 8.344, 12.997], [0.111, 8.037, 18.43], [4.73, 10.045, 15.62], [2.11, 10.213, 11.477], [1.746, 9.628, 19.016], [5.37, 9.654, 18.768], [7.51, 1.762, 10.654], [8.776, 9.731, 16.612], [0.198, 2.525, 13.722], [8.703, 7.061, 15.034], [2.793, 8.416, 13.433]]}, "run_times": ["melt and quench of 2 cells with the learned potential PET-MAD, 64 runs (168 atoms): 2,908 to 5,626 s each on 4 vCPUs (AMD EPYC, Intel Xeon).", "r²SCAN relaxation, 120 runs (168 atoms): 112 to 866 s each on 16 vCPUs (AMD EPYC, Intel Xeon).", "HSE06 single point, 4 runs (168 atoms): 666 to 1,757 s each on 16 vCPUs (AMD EPYC, Intel Xeon)."]}